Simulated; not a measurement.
{"formula": "As2O3", "space_group": "P4_2/n", "property": "effective masses", "method": {"name": "r²SCAN+rVV10 without spin–orbit coupling or phonons, as the bare bands' conductivity masses, averaged over each edge's carriers at 300 K", "program": "The DFT code and BoltzTraP2 26.3.1", "known_error": "We have no test on bands as narrow as its holes', whose masses depend strongly on the functional, and whose real carriers often hop as small polarons, while in our tests the electrons' masses of 12 semiconductors were 8% off HSE06's."}, "notes": ["A carrier's mass is the harmonic mean over directions.", "The distance to the next band is the least at one k-point, among the states within 0.1 eV of the edge.", "Coordinates of k are in the reciprocal axes of the conventional cell.", "The remaining notes are on the crystal's structure and ground state.", "The gap in r²SCAN+rVV10 is typically 20 to 30% too narrow, by our tests."], "caution": "The crystal's structure or ground state is in some doubt; see the notes after the results.", "values": {"electron_mass_mₑ": 1.1, "electron_masses_by_direction_mₑ": {"in the ab plane": 0.91, "along c": 1.5}, "electron_density_of_states_mass_mₑ": 1.6, "effective_density_of_conduction_states_at_300_K_per_cm3": 5.1e+19, "conduction_bottom_at": "near k = (0, 0, 0.42)", "distance_to_the_next_conduction_band_eV": 0.0, "hole_mass_mₑ": 3.5, "hole_masses_by_direction_mₑ": {"in the ab plane": 3.0, "along c": 5.5}, "hole_density_of_states_mass_mₑ": 7.9, "effective_density_of_valence_states_at_300_K_per_cm3": 5.6e+20, "valence_top_at": "near k = (0.16, 0.03, 0.47)", "distance_to_the_next_valence_band_eV": 0.0}, "structure": {"origin_choice": 2, "cell": {"a": 6.888, "c": 7.193}, "sites": [["As", "8g", 0.0171, 0.7129, 0.1196], ["O", "4e", 0.75, 0.25, 0.2765], ["O", "8g", 0.0587, 0.4051, 0.6682]], "relaxed_in": "r²SCAN+rVV10", "starting_structure": "a calculated one from the Alexandria database"}, "ground_state": {"method": "r²SCAN+rVV10", "program": "dft", "energy_above_hull_meV_per_atom": 43, "magnetic_order": "none"}, "notes_on_the_results": {"notes": ["The valence band comes within 0.02 eV of its top at a point near k = (0, 0, 0.42) too.", "The remaining notes are on the crystal's structure and ground state.", "The crystal's relaxation moved far from the starting structure.", "The crystal lies 43 meV per atom above another structure of this formula, a measured one (COD 9009693) in space group P2_1/c."]}, "run_times": {"this_property": ["r²SCAN+rVV10 single point with band energies, 6 runs (20 atoms, 36 k-points): from 7 s (bands at 28 k-points) to 70 s (bands at 320 k-points) on 16 vCPUs (Intel Xeon), summing to 3.0 min.", "r²SCAN+rVV10 single point with band energies (20 atoms, 36 k-points, bands at 2 k-points): 15 s on 4 vCPUs (Intel Xeon).", "BoltzTraP2, band interpolation and Boltzmann transport (20 atoms, 7 bands, 497 irreducible k-points): 15 s on 4 vCPUs (AMD EPYC).", "Together these used 50 vCPU-minutes."]}}